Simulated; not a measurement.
{"formula": "Na2CuMgF6", "space_group": "P2_1/c", "property": "relaxed structure and formation energy", "method": {"name": "r²SCAN+U (U = 3 eV on Cu)", "program": "dft", "known_error": "On oxides, oxysalts and halides of mono- and divalent Cu in our tests, each left out of the fit of its elements' energies, it missed measured formation enthalpies by 0.02 eV per atom on average. Its competing phases and elements may have used any of our builds. Put on one zero, their energies agreed within 0.13 meV per atom in nine of ten, but about one magnetic run in fifty ended in another state."}, "notes": ["A learned potential took the relaxation's first steps, and DFT finished it. No distortion of lower symmetry was looked for, except any that an order of spins or orbitals brings, so the crystal may be unstable against one.", "The hull is built from a list of measured and predicted phases of these elements, in the same method. Most of those were relaxed by a learned potential and then loosely by DFT, which in a few left the potential's cell as it was.", "The energies of the metals with a U, and of O₂, F₂ and Cl₂, each have a shift that is fitted to measured formation enthalpies.", "A label such as F1 counts that element's sites, in the structure's order.", "The formation energy is relative to bcc Na, Cu's fitted energy, hcp Mg and F₂'s fitted energy.", "Our list of phases has no other structure of this formula, so none was compared.", "In our tests on five chlorides and bromides, the gap in r²SCAN with a U was up to 1.5 eV too narrow. We have tested no fluoride, whose gap may be several eV too narrow.", "r²SCAN+U can choose the wrong magnetic order, or give one to a crystal that really has none."], "caution": "Some of these results are doubtful; see the notes after them.", "structure": {"cell": {"a": 5.397, "b": 5.598, "c": 9.163, "beta": 125.37}, "sites": [["Na", "4e", 0.2682, 0.0585, 0.753], ["Cu", "2a", 0, 0, 0], ["Mg", "2d", 0.5, 0, 0.5], ["F", "4e", 0.1445, 0.0331, 0.2436], ["F", "4e", 0.2571, 0.6919, 0.0536], ["F", "4e", 0.3623, 0.2059, 0.0504]], "relaxed_in": "r²SCAN+U (U = 3 eV on Cu)", "before_relaxation": {"source": "a calculated one from the Alexandria database", "space_group": "P2_1/c", "cell": {"a": 5.441, "b": 5.619, "c": 9.47, "beta": 125.06}, "sites": [["Na", "4e", 0.2647, 0.0538, 0.7502], ["Cu", "2a", 0, 0, 0], ["Mg", "2d", 0.5, 0, 0.5], ["F", "4e", 0.1514, 0.0346, 0.2511], ["F", "4e", 0.254, 0.6991, 0.0515], ["F", "4e", 0.358, 0.2065, 0.053]]}}, "values": {"formation_energy_eV_per_atom": -2.925, "energy_above_hull_meV_per_atom": 12, "band_gap_eV": 2.88, "gap_is_direct": true, "least_direct_gap_eV": 2.88, "density_g_per_cm3": 3.65, "volume_Å3_per_atom": 11.29, "magnetic_order": "antiferromagnetic", "kind_of_order_is_decided_in_this_method": false, "net_moment_μB_per_formula_unit": 0.0, "dimensions_of_bonding": 3, "is_polar": false, "nearest_neighbours_Å": {"Cu–F": 1.9, "Mg–F": 1.96, "Na–F": 2.28}, "neighbours": {"Na": "8 F at 2.28 to 2.70 Å [1 more F at 3.19 Å]", "Cu": "6 F (2 at 1.90, 2 at 2.08 and 2 at 2.09 Å) [CuF₆ octahedron]", "Mg": "6 F (2 at 1.96, 2 at 1.97 and 2 at 2.00 Å) [MgF₆ octahedron]", "F1": "1 Cu at 1.90 Å, 1 Mg at 2.00 Å and 2 Na at 2.30 and 2.37 Å", "F2": "1 Mg at 1.96 Å, 1 Cu at 2.09 Å and 3 Na (1 at 2.28, 1 at 2.53 and 1 at 2.70 Å)", "F3": "1 Mg at 1.97 Å, 1 Cu at 2.08 Å and 3 Na (1 at 2.29, 1 at 2.56 and 1 at 2.60 Å)"}, "shortest_distances_of_other_pairs_Å": {"Na–Mg": 3.09, "Na–Cu": 3.11, "Cu–Mg": 3.74, "Na–Na": 3.75}, "lowest_mixture_of_other_formulas": [{"formula": "NaCuF3", "space_group": "P-1", "share_of_atoms": 0.5, "formation_energy_eV_per_atom": -2.349, "structure_is_from": "the Materials Project"}, {"formula": "NaMgF3", "space_group": "Pnma", "share_of_atoms": 0.5, "formation_energy_eV_per_atom": -3.526, "structure_is_from": "the Materials Project"}], "energy_above_that_mixture_meV_per_atom": 12}, "notes_on_the_results": {"notes": ["The lowest orders that were compared lie within 1 meV per magnetic atom of each other, so in this method the crystal would order only below about 10 K, if at all, unless other pairs of spins couple more strongly.", "Through its 8 F, Na shares faces with 1 Cu and 1 Mg, edges with 4 Na, 2 Cu and 2 Mg, and corners with 6 Na, 1 Cu and 1 Mg. Through its 6 F, Cu shares faces with 2 Na, edges with 4 Na, and corners with 2 Na and 6 Mg. Through its 6 F, Mg shares faces with 2 Na, edges with 4 Na, and corners with 2 Na and 6 Cu.", "The magnetic order is undecided, since the lowest states are too close to rank with confidence.", "The gap depends on the order: in r²SCAN+U and on the same k-points, another state, with a net moment of 1.0 μB per formula unit, has a gap that is 0.09 eV narrower.", "Occupations of the d shells' natural orbitals, out of 1 for each spin, with U = 3 eV on Cu: Cu, majority 1.00 × 3, 0.99 × 2 and minority 1.00 × 4, 0.18.", "The electrons with a U may settle in several states, and this is the lowest that a search found in this cell.", "The band gap is direct, at the zone-boundary point k = (0, 0, 0.5). Here k is in the reciprocal axes of the conventional cell."]}, "run_times": {"relaxation_and_ground_state": ["The learned potential PET-MAD, first guess at the structure, which DFT may not use (20 atoms): 12 s on 4 vCPUs (AMD EPYC).", "r²SCAN+U single point, 10 runs (20 atoms): from 17 s (48 k-points, light settings) to 32 s (48 k-points, spin-polarised, light settings) on 4 vCPUs (Intel Xeon), summing to 4.4 min.", "r²SCAN+U single point, 11 runs (spin-polarised): from 8 s (20 atoms, 48 k-points, light settings) to 44 s (20 atoms, 200 k-points) on 16 vCPUs, summing to 3.9 min.", "r²SCAN+U search for the lowest filling of the orbitals, 2 runs (20 atoms, 12 k-points, spin-polarised, light settings): 27 s to 2.0 min each on 4 vCPUs (Intel Xeon).", "r²SCAN+U relaxation (20 atoms, 36 k-points, spin-polarised, 8 steps): 9 s on 16 vCPUs (AMD EPYC).", "r²SCAN+U single point with band energies, 2 runs (20 atoms, 200 k-points, spin-polarised): 33 s (bands at 7 k-points) and 55 s (bands at 152 k-points) on 16 vCPUs (Intel Xeon).", "Together these used 1.9 vCPU-hours."]}}